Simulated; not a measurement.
{"formula": "Y8Ge3TeSe4", "space_group": "R-3m", "property": "orbital make-up of the electronic states", "method": {"name": "r²SCAN+rVV10, with Löwdin's projections of the states", "program": "our DFT code", "known_error": "In our tests on 61 crystals, our DFT code and VASP agreed within 0.05 eV on a centre and 1 point on a share nine times in ten, but another choice of orbitals often changes a share by 10 to 60% of itself, and typically moves a centre by 0.1 eV, or by 0.3 for an early metal's d and 0.7 for a metal's p."}, "notes": ["Our DFT code projects the states on free atoms' orbitals, made orthogonal by Löwdin's method, and our own script averages over energy, so counts and shares are approximate.", "A shell's centre is the mean energy of the middle 80% of its filled states, over all its element's atoms, and its marks are the means around their 10% and 90% points. Its count includes its share of the bonds, so a formally empty shell has one too.", "Energies are from the Fermi level, and states are counted down to −17 eV. A shell may have gaps between its marks, so its centre is a mean and needn't be a level. Weight in a distant band can pull a mark far out, and the centre too.", "Densities of states are of both spins, and are converged to about 5%, except beside narrow peaks and in dips. Those at the Fermi level are averaged over about 0.1 eV, so beside a steep edge they take in its tail.", "The rest of the states lies in shells that aren't named, such as most elements' outer s, or in no orbital, as between the atoms. Most metals' empty p shells aren't projected on, so their neighbours' counts and shares take in part of that weight.", "The d shell of Y is wide enough to take in part of the neighbours' states, so its weight in the filled states and at the Fermi level can be too high.", "These states are calculated without spin–orbit coupling, which would split Se 4p and Te 5p."], "structure": {"cell": {"a": 8.301, "c": 20.242}, "sites": [["Y", "6c", 0, 0, 0.2454], ["Y", "18h", 0.1588, 0.8412, 0.0856], ["Ge", "9d", 0.5, 0, 0.5], ["Te", "3b", 0, 0, 0.5], ["Se", "3a", 0, 0, 0], ["Se", "9e", 0.5, 0, 0]], "relaxed_in": "r²SCAN+rVV10", "starting_structure": "a calculated one from the Alexandria database"}, "values": {"filled_shells": {"Y 4d": {"electrons_per_atom": 2.0, "centre_eV": null, "lower_mark_eV": null, "upper_mark_eV": -0.8}, "Ge 4s": {"electrons_per_atom": 1.3, "centre_eV": -8.36, "lower_mark_eV": -8.7, "upper_mark_eV": -7.3}, "Ge 4p": {"electrons_per_atom": 3.3, "centre_eV": -1.89, "lower_mark_eV": -3.3, "upper_mark_eV": -1.1}, "Te 5s": {"electrons_per_atom": 1.6, "centre_eV": -12.77, "lower_mark_eV": -12.8, "upper_mark_eV": -12.5}, "Te 5p": {"electrons_per_atom": 4.4, "centre_eV": -4.39, "lower_mark_eV": -5.5, "upper_mark_eV": -3.3}, "Se 4p": {"electrons_per_atom": 4.7, "centre_eV": -4.63, "lower_mark_eV": -5.6, "upper_mark_eV": -3.4}}, "states_at_the_fermi_level_per_eV_per_atom": 0.22, "mean_states_per_eV_per_atom_in_ranges_from_the_fermi_level": {"−1.5 to 0 eV": 0.26, "−0.3 to 0 eV": 0.19, "0 to 0.3 eV": 0.3, "0 to 1.5 eV": 0.43}, "shares_at_the_fermi_level_percent": {"Y 4d": 80, "Ge 4p": 8, "Se 4p": 5, "Te 5p": 2, "the rest": 5}, "states_at_the_fermi_level_per_eV_per_atom_of_its_element": {"Y 4d": 0.35, "Ge 4s": 0.001, "Ge 4p": 0.094, "Te 5s": 0.002, "Te 5p": 0.055, "Se 4p": 0.049}}, "ground_state": {"method": "r²SCAN+rVV10", "program": "our DFT code", "energy_above_hull_meV_per_atom": 26, "magnetic_order": "none"}, "notes_on_the_results": {"notes": ["Part of Y 4d lies far down, among the s bands, which pull its lower mark down to −8.9 eV, and can pull its centre too, which comes out at −3.24 eV, so neither is given as a value.", "Within 1.5 eV of the Fermi level the density of states, per eV and atom and averaged over about 0.1 eV, is highest (0.74) at the upper end of that range. Within 1.5 eV of the Fermi level it is lowest (0.10) at −0.75 eV."]}, "run_times": {"this_property": ["Our DFT code, r²SCAN+rVV10 single point with density of states (16 atoms, 6×6×6 k-mesh, 10×10×10 k-mesh for the density of states): 47 s on 16 vCPUs (AMD EPYC)."]}}